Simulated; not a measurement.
{"formula": "K2OsBr6", "space_group": "I4/mmm", "property": "magnetic ground state among collinear orders", "method": {"name": "r²SCAN+rVV10", "program": "dft", "known_error": "On insulators without a U in our tests, it told rightly whether a magnet has a net moment or is an antiferromagnet in 124 of 135, missed measured ordered moments by 0.4 μB on average, and gave an order to 9 of 22 that really have none. Its competing phases and elements may have used one too. Put on one zero, their energies agreed within 0.13 meV per atom in nine of ten, but about one magnetic run in fifty ended in another state."}, "notes": ["The moments are spins alone, and a site's is that within a sphere whose radius is about 0.4 of its atom's shortest bond. That holds only a third to three quarters of a 4d or 5d ion's spin.", "A label such as Br1 counts that element's sites, in the structure's order.", "The values with spin–orbit coupling rest on a further run, with no atom moved and the spins started along c. All the others leave it out.", "The ground state's two gaps alone don't show whether spin–orbit coupling has inverted the bands.", "Without a U, the gap in r²SCAN+rVV10 of a compound with moments on an open d shell can be several times too narrow.", "With spin–orbit coupling a gap in r²SCAN+rVV10 is usually too narrow, unless the bands are inverted, so it needn't be nearer the real one than the gap without.", "The magnetic orders were compared without spin–orbit coupling, which is strong on Os, and can change which is lowest."], "caution": "Some of these results are doubtful; see the notes after them.", "structure": {"cell": {"a": 7.466, "c": 9.604}, "sites": [["K", "4d", 0, 0.5, 0.25], ["Os", "2a", 0, 0, 0], ["Br", "4e", 0, 0, 0.2553], ["Br", "8h", 0.2373, 0.2373, 0]], "relaxed_in": "r²SCAN+rVV10", "starting_structure": "a measured one from the Crystallography Open Database"}, "values": {"magnetic_order": "antiferromagnetic", "kind_of_order_is_decided_in_this_method": false, "net_moment_μB_per_formula_unit": 0.0, "site_moments_μB": {"Os": [1.23, -1.23], "Br1": [0.07, -0.07]}, "with_spin_orbit": {"sizes_of_spin_moments_μB": {"Os": 1.15}}, "without_it_on_the_same_k_points": {"sizes_of_spin_moments_μB": {"Os": 1.23}}, "list_of_orders": [{"order": "the ground state's order (spins opposed in 2/3 of the Os–Os pairs at 7.21 Å)", "energy_meV_per_magnetic_atom": -11.4}, {"order": "spins opposed in half of the Os–Os pairs at 7.21 Å", "energy_meV_per_magnetic_atom": -1.3}, {"order": "parallel spins", "energy_meV_per_magnetic_atom": 0}, {"order": "no moments", "energy_meV_per_magnetic_atom": 402}]}, "ground_state": {"method": "r²SCAN+rVV10", "program": "dft", "energy_above_hull_meV_per_atom": 5}, "notes_on_the_results": {"notes": ["By their coarse meshes of k-points, the list's energies can be several meV off.", "The crystal's relaxation began in space group Fm-3m with 9 atoms in the primitive cell, and didn't keep that symmetry.", "The crystal lies 5 meV per atom above another structure of this formula, one from our own calculations in space group P2_1/c.", "The magnetic order is undecided, since the states that were compared may fill their orbitals differently. The values are for the one that ends lowest. Spins are opposed in all of the Os–Os pairs at 7.14 Å and in none at 7.47 Å. The spins form alternating (001) layers, 4.8 Å apart. In the usual cubic axes of the undistorted crystal, they are (100) layers.", "This is the lowest state found from eight collinear starts. The list's distances and energies, per Os, are from rougher runs with fewer k-points, on the structure to which parallel spins first relaxed. With the two compared states relaxed and with the full k-points, this state lies 36 meV per Os below parallel spins.", "This order ends lower than in the list, after a relaxation that strains the crystal by up to 6.0% and shifts atoms by up to 0.12 Å.", "The starting structure's symmetry leaves electrons in a partly filled degenerate level, which this order's lower symmetry splits. Parallel spins weren't found with it split alike, so the difference between the two isn't a coupling of spins alone.", "By the formula's charges, its Os has four 5d electrons, and in an octahedron spin–orbit coupling usually leaves such an ion with no moment (J = 0). So the real crystal may well have no moments on Os, and no order of them. In our tests K₂OsBr₆ and Ba₂YIrO₆ kept their moments even with the coupling, though both are really non-magnetic (Warzanowski et al., doi:10.1103/PhysRevB.108.125120, 2023; and Hammerath et al., arXiv:1707.06027, 2017)."]}}